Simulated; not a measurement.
{"material": "amorphous SiO₂/largely crystalline HfO₂ with an oxide layer of 50% Dy and 50% Sr", "family": "dipole layers between amorphous silica and largely crystalline hafnia", "design": {"dopant": "Dy", "codopant": "Sr", "share": 50}, "added_cations_1e14_per_cm2": {"Dy": 3.63, "Sr": 3.63}, "method": "Learned potentials made this structure. NEP89 quenched the two films, and PET-MAD relaxed them, and then, with every mass set to 25 u, melted the middle of the stack at 5000 K, held it at 3200 K for 4.5 ps, cooled it to 1400 K in 9 ps and then to 100 K, and relaxed it. r²SCAN in our DFT code at 500 eV (PAW, Γ point, dipole correction) then relaxed it for up to 12 steps, towards 0.12 eV/Å. Atoms tagged 0 stayed where the potentials put them, and those tagged 2 moved as one body. The undoped stacks' and crystalline oxides' values were calculated beforehand in our DFT code, with the same PAW files. A threshold shift is the vacuum step of a blank, which is the same stack with a layer of HfO₂, less this stack's. The learned potential is poor for open 4f shells, so it melted Y in place of Dy, and only the DFT relaxation tells the two apart. There Dy is trivalent, with its 4f electrons held in the core, so their levels are left out of the gap.", "check_against_measurements": "This method missed its check: for six elements, differences between mean shifts were 0.32 V off, where 0.25 was allowed and predicting no change gives 0.44. That supports a large change's direction, and not its size. The other quantities are unchecked. Measured with Dy alone, in other stacks: about −0.25 V from a 1 nm cap, of which an unknown share reached the interface (Van Elshocht et al., Journal of Vacuum Science and Technology B 27, 209, 2009). Measured with Sr alone, in other stacks: the most negative of five caps of unknown dose (Kirsch et al., Applied Physics Letters, 2008), whose shifts were 0.25 to 0.6 V in size (Sivasubramani et al., VLSI Symposium 2007).", "limits": "There is no silicon channel, gate metal or fixed charge, and the layer was put at the interface by hand. The potentials have no explicit long-range electrostatics. PET-MAD's energies favour large dipoles more than r²SCAN's do, so it probably exaggerates differences between layers. The slab's free faces can set its gap. The melt's height is fixed by an assumed volume for each oxide, which the added thickness mostly repeats.", "note": "This is one small glass. Its step scatters from glass to glass by 0.6 to 1.2 V, depending on the layer, so only the mean of many is a prediction. A state's shares are as our DFT code divides it among the atoms, and another division would give other shares.", "caution": "Some of these results are doubtful; see the notes after them.", "zero_of_the_shifts": "The blank only adds HfO₂ to HfO₂, which should shift nothing, yet its vacuum step lies 0.26 ± 0.05 V from that of the stack with no layer, for an unknown cause. So the zero of these shifts is unsure by about that much, and those from the blank were mostly more negative than the measured ones.", "threshold_shift_of_all_cells_V": {"mean": -0.905, "standard_error": 0.085, "cells": 127, "mean_from_the_stack_with_no_layer": -0.65}, "r2SCAN": {"vacuum_step_hafnia_less_silica_eV": -0.969, "slab_gap_eV": 3.783, "highest_filled_state_shares": {"O": 0.94, "Si": 0.0, "Hf": 0.05, "Dy": 0.0, "Sr": 0.0}, "lowest_empty_state_shares": {"O": 0.39, "Si": 0.0, "Hf": 0.61, "Dy": 0.0, "Sr": 0.0}, "threshold_shift_V": -0.861, "largest_force_left_eV_per_angstrom": 0.481, "dopants": {"Dy": {"effective_coordination_number": 5.22, "oxygen_bond_angstrom": 2.237, "share_of_its_oxygens_on_Si": 0.6, "share_of_its_oxygens_on_Hf": 0.5}, "Sr": {"effective_coordination_number": 5.88, "oxygen_bond_angstrom": 2.57, "share_of_its_oxygens_on_Si": 0.77, "share_of_its_oxygens_on_Hf": 0.27}}, "Si_O_Si_bridges": 39, "oxygens_on_one_Si": 18, "O_O_bonds": 0}, "structure_from_the_learned_potentials": {"cell_angstrom": [10.5, 10.5, 29.0], "elements": "O O Si O O Si O O O O Si Si O Si O O Si Si Si O Si O O O Si Si O O O O Si Si O O O O Si O O O O O Si O Si Si O Si O O O O Si O O O O O O O O Si O Si Si Si O O Si O O O O O Hf O O O O O O Hf Hf Hf Hf O Hf Hf O O O O O O O Hf O Hf O O O O O O Hf O Hf Hf O O Hf O Hf O O O O O Hf Hf Hf O O Hf O O O Hf O O O Hf Hf O O Hf O O O O Hf Hf O O O O O Dy Sr O Dy Sr Sr Dy O Sr O O O Dy O O", "tags": "100111001101111001110010100101000110100000010100001100010110011111110101211221212111122111112222212112211222112221221111111122221112212212112222111111111111111111", "positions_angstrom": [[7.754, 7.237, 14.64], [4.109, 6.675, 7.501], [1.584, 4.051, 8.024], [1.546, 10.175, 12.957], [9.193, 8.213, 12.246], [2.213, 2.95, 10.778], [2.352, 7.379, 5.748], [8.678, 5.124, 7.642], [3.558, 2.261, 10.167], [8.5, 3.33, 9.698], [1.629, 8.667, 6.469], [7.288, 5.674, 14.99], [10.395, 7.317, 10.039], [1.225, 8.213, 9.667], [9.821, 0.488, 12.251], [1.655, 8.47, 8.095], [7.398, 9.168, 8.558], [9.599, 3.691, 15.933], [0.838, 0.221, 11.637], [6.667, 1.473, 16.225], [3.836, 0.393, 6.326], [2.869, 3.189, 7.556], [2.527, 7.358, 10.212], [0.127, 3.354, 7.86], [3.621, 7.265, 11.39], [7.943, 5.652, 6.278], [7.91, 9.407, 5.458], [1.034, 9.671, 10.387], [6.96, 10.434, 7.637], [3.82, 8.769, 11.964], [5.672, 6.67, 7.921], [6.789, 10.482, 6.016], [5.194, 10.15, 5.776], [5.969, 9.629, 12.821], [9.165, 2.137, 15.509], [5.534, 3.272, 6.683], [9.373, 6.894, 11.299], [0.074, 8.82, 5.981], [6.182, 8.06, 8.617], [6.534, 6.389, 6.59], [7.602, 4.289, 5.405], [2.514, 9.981, 6.074], [3.943, 3.288, 6.327], [4.897, 10.498, 10.363], [9.007, 8.393, 6.183], [4.677, 10.178, 11.973], [3.984, 0.674, 7.932], [2.973, 6.073, 6.495], [8.116, 2.613, 7.308], [3.692, 1.853, 5.572], [1.107, 1.738, 10.989], [1.703, 4.045, 9.664], [9.042, 3.619, 8.156], [3.614, 4.779, 5.673], [7.008, 1.477, 5.372], [5.135, 6.63, 11.052], [8.846, 6.849, 5.63], [6.381, 4.192, 11.036], [7.845, 6.407, 10.709], [8.65, 8.45, 7.782], [5.913, 5.393, 8.889], [4.573, 1.246, 9.373], [7.423, 1.9, 11.593], [7.016, 2.809, 10.341], [8.18, 0.95, 16.117], [6.375, 5.739, 10.447], [10.05, 5.619, 12.09], [5.966, 2.14, 9.306], [7.038, 2.917, 6.142], [7.846, 9.666, 9.959], [1.665, 5.462, 7.246], [2.288, 3.704, 12.197], [0.595, 5.939, 23.622], [9.024, 7.914, 17.633], [2.8, 3.998, 19.541], [8.235, 7.68, 21.613], [5.515, 0.685, 21.808], [3.972, 7.507, 17.875], [8.28, 2.428, 23.567], [3.824, 9.365, 19.887], [0.59, 2.439, 23.627], [5.002, 9.431, 18.2], [2.707, 7.371, 19.498], [2.623, 3.903, 16.287], [7.48, 8.262, 16.33], [0.588, 9.442, 23.628], [6.988, 4.179, 23.194], [8.244, 7.453, 19.497], [9.094, 9.405, 19.828], [6.633, 6.141, 16.471], [7.192, 2.724, 18.946], [3.759, 2.859, 15.203], [8.235, 4.177, 21.609], [8.28, 9.425, 23.573], [5.514, 4.184, 21.804], [1.737, 7.69, 23.199], [0.265, 0.687, 21.811], [2.64, 1.025, 19.486], [2.985, 7.696, 21.612], [4.303, 2.455, 19.908], [8.856, 0.503, 17.592], [8.235, 0.676, 21.615], [5.514, 7.688, 21.806], [6.133, 5.189, 14.023], [5.43, 6.037, 18.22], [0.263, 7.689, 21.812], [4.399, 2.435, 22.094], [6.986, 7.68, 23.197], [7.104, 5.601, 19.238], [1.785, 5.656, 19.227], [1.735, 0.689, 23.202], [8.284, 5.924, 23.568], [9.651, 2.434, 22.096], [9.427, 2.392, 20.02], [5.838, 2.433, 23.622], [3.031, 9.441, 23.572], [5.758, 9.168, 16.247], [4.344, 4.414, 17.688], [8.622, 4.129, 19.346], [10.437, 9.477, 17.925], [1.961, 7.698, 16.079], [8.582, 4.672, 15.071], [6.544, 7.969, 18.446], [8.107, 0.901, 19.502], [2.986, 4.188, 21.608], [3.036, 5.94, 23.563], [3.033, 2.443, 23.57], [9.653, 5.934, 22.095], [9.413, 4.014, 17.496], [0.633, 9.473, 16.078], [4.276, 5.956, 19.964], [9.649, 9.436, 22.099], [6.984, 0.68, 23.199], [6.312, 0.225, 18.968], [5.842, 5.933, 23.618], [4.403, 5.936, 22.09], [9.5, 5.959, 19.966], [0.265, 4.184, 21.81], [2.392, 2.764, 17.884], [1.665, 2.554, 20.228], [1.74, 4.187, 23.197], [4.398, 9.437, 22.097], [5.838, 9.433, 23.625], [2.986, 0.694, 21.615], [1.032, 0.055, 19.063], [2.647, 5.804, 15.583], [3.16, 6.386, 12.654], [5.358, 2.271, 17.899], [4.148, 0.407, 15.088], [3.904, 0.546, 17.709], [1.357, 5.537, 13.492], [9.585, 3.038, 12.12], [4.702, 3.414, 13.002], [7.863, 10.098, 11.919], [0.715, 7.32, 14.515], [4.983, 7.512, 14.068], [4.181, 0.99, 12.725], [0.63, 3.918, 15.346], [3.288, 8.7, 15.234], [10.386, 9.246, 14.022], [1.376, 8.025, 18.104], [8.364, 10.002, 15.295]]}, "structure_after_r2SCAN": {"cell_angstrom": [10.5, 10.5, 29.0], "elements": "O O Si O O Si O O O O Si Si O Si O O Si Si Si O Si O O O Si Si O O O O Si Si O O O O Si O O O O O Si O Si Si O Si O O O O Si O O O O O O O O Si O Si Si Si O O Si O O O O O Hf O O O O O O Hf Hf Hf Hf O Hf Hf O O O O O O O Hf O Hf O O O O O O Hf O Hf Hf O O Hf O Hf O O O O O Hf Hf Hf O O Hf O O O Hf O O O Hf Hf O O Hf O O O O Hf Hf O O O O O Dy Sr O Dy Sr Sr Dy O Sr O O O Dy O O", "tags": "100111001101111001110010100101000110100000010100001100010110011111110101211221212111122111112222212112211222112221221111111122221112212212112222111111111111111111", "positions_angstrom": [[7.959, 6.866, 14.357], [4.109, 6.675, 7.501], [1.584, 4.051, 8.024], [1.726, 10.213, 12.979], [9.337, 8.103, 12.175], [2.29, 2.87, 10.716], [2.352, 7.379, 5.748], [8.678, 5.124, 7.642], [3.675, 2.228, 10.146], [8.556, 3.281, 9.695], [1.629, 8.667, 6.469], [7.512, 5.309, 14.712], [10.446, 7.215, 9.959], [1.279, 8.114, 9.645], [9.975, 0.408, 12.241], [1.655, 8.47, 8.095], [7.398, 9.168, 8.558], [9.824, 3.359, 15.638], [0.982, 0.168, 11.626], [7.022, 1.226, 15.954], [3.836, 0.393, 6.326], [2.869, 3.189, 7.556], [2.587, 7.212, 10.083], [0.127, 3.354, 7.86], [3.659, 7.151, 11.28], [7.943, 5.652, 6.278], [7.91, 9.407, 5.458], [1.144, 9.521, 10.467], [6.96, 10.434, 7.637], [3.832, 8.662, 11.815], [5.672, 6.67, 7.921], [6.789, 10.482, 6.016], [5.194, 10.15, 5.776], [6.096, 9.358, 12.557], [9.487, 1.794, 15.179], [5.534, 3.272, 6.683], [9.456, 6.772, 11.235], [0.074, 8.82, 5.981], [6.182, 8.06, 8.617], [6.534, 6.389, 6.59], [7.602, 4.289, 5.405], [2.514, 9.981, 6.074], [3.943, 3.288, 6.327], [4.962, 10.382, 10.225], [9.007, 8.393, 6.183], [4.8, 9.98, 11.811], [3.984, 0.674, 7.932], [2.973, 6.073, 6.495], [8.116, 2.613, 7.308], [3.692, 1.853, 5.572], [1.214, 1.636, 10.888], [1.754, 4.002, 9.658], [9.042, 3.619, 8.156], [3.614, 4.779, 5.673], [7.008, 1.477, 5.372], [5.219, 6.557, 11.064], [8.846, 6.849, 5.63], [6.444, 4.109, 10.975], [7.909, 6.329, 10.679], [8.65, 8.45, 7.782], [5.913, 5.393, 8.889], [4.655, 1.192, 9.34], [7.487, 1.821, 11.598], [7.102, 2.725, 10.327], [8.494, 0.645, 15.85], [6.44, 5.664, 10.429], [10.134, 5.487, 11.988], [6.059, 2.062, 9.286], [7.038, 2.917, 6.142], [7.876, 9.668, 9.949], [1.665, 5.462, 7.246], [2.401, 3.551, 12.162], [0.908, 5.591, 23.298], [9.321, 7.614, 17.317], [3.125, 3.649, 19.24], [8.548, 7.332, 21.289], [5.828, 0.337, 21.484], [4.251, 7.139, 17.559], [8.592, 2.08, 23.243], [4.163, 8.981, 19.556], [0.902, 2.091, 23.303], [5.272, 9.086, 17.814], [3.009, 7.028, 19.181], [2.832, 3.628, 16.085], [7.731, 7.894, 16.049], [0.901, 9.094, 23.304], [7.3, 3.832, 22.87], [8.544, 7.109, 19.172], [9.376, 9.07, 19.525], [6.977, 5.718, 16.239], [7.418, 2.386, 18.68], [3.911, 2.576, 14.989], [8.548, 3.83, 21.285], [8.592, 9.077, 23.249], [5.827, 3.837, 21.48], [2.05, 7.342, 22.875], [0.578, 0.339, 21.487], [2.931, 0.698, 19.184], [3.298, 7.348, 21.288], [4.614, 2.102, 19.582], [9.178, 0.236, 17.321], [8.548, 0.329, 21.291], [5.827, 7.34, 21.482], [6.307, 4.861, 13.796], [5.715, 5.684, 17.934], [0.575, 7.342, 21.488], [4.712, 2.087, 21.77], [7.298, 7.332, 22.873], [7.37, 5.288, 18.999], [2.15, 5.287, 18.724], [2.048, 0.342, 22.878], [8.597, 5.576, 23.244], [9.963, 2.086, 21.772], [9.701, 2.058, 19.689], [6.151, 2.085, 23.298], [3.344, 9.093, 23.248], [6.019, 8.796, 15.886], [4.63, 4.071, 17.387], [8.852, 3.787, 19.062], [10.711, 9.197, 17.689], [2.161, 7.346, 15.882], [8.804, 4.266, 14.674], [6.83, 7.616, 18.104], [8.342, 0.589, 19.202], [3.299, 3.84, 21.284], [3.349, 5.592, 23.239], [3.346, 2.095, 23.246], [9.965, 5.586, 21.771], [9.571, 3.696, 17.176], [1.039, 9.353, 15.886], [4.562, 5.599, 19.662], [9.961, 9.089, 21.775], [7.297, 0.332, 22.875], [6.594, -0.126, 18.556], [6.155, 5.585, 23.294], [4.716, 5.588, 21.766], [9.798, 5.615, 19.63], [0.577, 3.836, 21.486], [2.69, 2.37, 17.606], [1.966, 2.219, 19.94], [2.053, 3.839, 22.873], [4.711, 9.089, 21.773], [6.15, 9.085, 23.301], [3.298, 0.346, 21.291], [1.335, -0.314, 18.861], [2.819, 5.497, 15.319], [3.169, 6.273, 12.516], [5.613, 1.908, 17.522], [3.488, 0.121, 14.845], [4.139, 0.182, 17.382], [1.467, 5.302, 13.357], [9.6, 2.918, 12.246], [4.876, 3.083, 12.849], [8.022, 9.984, 11.929], [0.814, 7.094, 14.422], [5.256, 7.259, 13.781], [4.311, 0.758, 12.613], [0.845, 3.635, 15.096], [3.51, 8.261, 14.999], [10.589, 9.062, 13.924], [1.614, 7.713, 17.887], [8.647, 9.685, 15.042]]}, "notes_on_the_results": {"known_limit": "Where our DFT code holds a lanthanide's 4f shell in the core, it uses pslibrary's PAW files with an added f projector. That projector was set by agreement with VASP, so a repeat in VASP isn't wholly independent. "}, "run_times": ["melt and quench of 2 cells with the learned potential PET-MAD, 64 runs (162 atoms): 2,756 to 5,917 s each on 4 vCPUs (AMD EPYC, Intel Xeon).", "r²SCAN relaxation in our DFT code, 128 runs (162 atoms): 117 to 657 s each on 16 vCPUs (AMD EPYC, Intel Xeon).", "HSE06 single point in our DFT code, 3 runs (162 atoms): 577 to 1,061 s each on 16 vCPUs (AMD EPYC, Intel Xeon)."]}